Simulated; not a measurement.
{"formula": "In3VO7", "space_group": "Cmcm", "property": "Bader charges", "method": {"name": "r²SCAN, with Bader's analysis of the density", "program": "our DFT code", "known_error": "In our tests on over 100 crystals, our DFT code's and VASP's mean charges of an element differed by 0.01 e in the median, and by about 0.3 e at most, in perchlorates, where our DFT code's match a calculation with all the electrons."}, "notes": ["Sites are numbered by element in the order of the structure's list, and are given only where an element's atoms differ by 0.05 e or more.", "A Bader charge is not an oxidation state: in a salt it's usually smaller, and in an alloy it also counts how the atoms share the space.", "Our own script averages the atoms' charges, and gives any maximum of the density on a bond between two like atoms of a non-metal or metalloid to those atoms.", "The remaining notes are on the crystal's structure and ground state.", "The gap in r²SCAN is typically 20 to 30% too narrow, by our tests."], "values": {"mean_charges_e": {"In": 1.97, "V": 2.4, "O": -1.19}, "charges_of_unlike_sites_e": {"O1": -1.04, "O2": -1.27, "O3": -1.24, "O4": -1.13}, "mean_basin_volumes_Å3": {"In": 12.3, "V": 6.0, "O": 12.7}}, "structure": {"cell": {"a": 10.263, "b": 7.384, "c": 6.953}, "sites": [["In", "4c", 0, 0.4403, 0.25], ["In", "8d", 0.25, 0.25, 0], ["V", "4c", 0, 0.9779, 0.25], ["O", "4a", 0, 0, 0], ["O", "8e", 0.3652, 0, 0], ["O", "8g", 0.1268, 0.1952, 0.25], ["O", "8g", 0.1326, 0.8257, 0.25]], "relaxed_in": "r²SCAN", "starting_structure": "a calculated one from the Alexandria database"}, "ground_state": {"method": "r²SCAN", "program": "our DFT code", "energy_above_hull_meV_per_atom": 66, "magnetic_order": "none"}, "run_times": {"this_property": ["Our DFT code, r²SCAN single point with Bader charges (22 atoms, 144 k-points): 36 s on 4 vCPUs (AMD EPYC)."]}}